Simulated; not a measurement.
{"formula": "CaMg2Au2Ga2", "space_group": "R-3m", "property": "relaxed structure and formation energy", "method": {"name": "r²SCAN", "program": "our DFT code", "known_error": "On alloys and other crystals with few anions or none in our tests, it missed measured formation enthalpies by 0.05 eV per atom and volumes by 1.5% on average. Its competing phases and elements may have used any of our builds. Put on one zero, their energies agreed within 0.13 meV per atom in nine of ten, but about one magnetic run in fifty ended in another state."}, "notes": ["A learned potential took the relaxation's first steps, and DFT finished it. No distortion of lower symmetry was looked for, except any that an order of spins or orbitals brings, so the crystal may be unstable against one.", "The values with spin–orbit coupling rest on a further run, with no atom moved. All the others leave it out. In our tests on six compounds, our DFT code and VASP differed by 0.01 eV per atom on average in the coupling's effect on the formation energy.", "The hull is built from a list of measured and predicted phases of these elements, in the same method. Most of those were relaxed by a learned potential and then loosely by DFT, which in a few left the potential's cell as it was.", "In our tests the cohesive energies of 22 transition metals missed by 0.4 eV per atom on average, and a compound carries its elements' errors in proportion.", "The states at the Fermi level are averaged over about 0.1 eV.", "The formation energy is relative to fcc Ca, hcp Mg, fcc Au and α-Ga.", "Our list of phases has no other structure of this formula, so none was compared."], "values": {"formation_energy_eV_per_atom": -0.573, "energy_above_hull_meV_per_atom": 33, "cohesive_energy_eV_per_atom": 3.15, "band_gap_eV": 0.0, "states_at_fermi_level_per_eV_per_atom": 0.36, "unenhanced_sommerfeld_coefficient_mJ_per_K2_per_mol_of_atoms": 0.84, "density_g_per_cm3": 7.18, "volume_Å3_per_atom": 20.55, "magnetic_order": "none", "formation_energy_with_spin_orbit_eV_per_atom": -0.597, "band_gap_with_spin_orbit_eV": 0.0, "states_at_fermi_level_with_spin_orbit_per_eV_per_atom": 0.36, "dimensions_of_bonding": 3, "is_polar": false, "nearest_neighbours_Å": {"Au–Ga": 2.59, "Mg–Au": 2.82, "Ca–Ga": 3.22}, "neighbours": {"Ca": "6 Ga at 3.22 Å, 2 Mg at 3.35 Å and 6 Au at 3.38 Å", "Mg": "4 Au at 2.82 Å, 3 Ga at 2.93 Å, 3 Mg at 3.07 Å and 1 Ca at 3.35 Å", "Au": "3 Ga at 2.59 Å, 4 Mg at 2.82 Å and 3 Ca at 3.38 Å", "Ga": "3 Au at 2.59 Å, 3 Mg at 2.93 Å and 3 Ca at 3.22 Å"}, "lowest_mixture_of_other_formulas": [{"formula": "MgAu", "space_group": "Pm-3m", "share_of_atoms": 0.571, "formation_energy_eV_per_atom": -0.61, "structure_is_from": "the Materials Project"}, {"formula": "CaGa2", "space_group": "P6_3/mmc", "share_of_atoms": 0.429, "formation_energy_eV_per_atom": -0.601, "structure_is_from": "the Materials Project"}], "energy_above_that_mixture_meV_per_atom": 33}, "structure": {"cell": {"a": 4.457, "c": 25.087}, "sites": [["Ca", "3a", 0, 0, 0], ["Mg", "6c", 0, 0, 0.1334], ["Au", "6c", 0, 0, 0.2457], ["Ga", "6c", 0, 0, 0.4108]], "relaxed_in": "r²SCAN", "before_relaxation": {"source": "a calculated one from the Alexandria database", "space_group": "R-3m", "cell": {"a": 4.533, "c": 24.724}, "sites": [["Ca", "3a", 0, 0, 0], ["Mg", "6c", 0, 0, 0.1337], ["Au", "6c", 0, 0, 0.2476], ["Ga", "6c", 0, 0, 0.4103]]}}, "notes_on_the_results": {"notes": ["No moments survive from a start with parallel spins."]}, "run_times": {"relaxation_and_ground_state": ["The learned potential PET-MAD, first guess at the structure, which DFT may not use (7 atoms): 9 s on 4 vCPUs (Intel Xeon).", "Our DFT code, r²SCAN single point, 4 runs (7 atoms): from 7 s (256 k-points, light settings) to 14 s (722 k-points) on 4 vCPUs (AMD EPYC), summing to 43 s.", "Our DFT code, r²SCAN relaxation (7 atoms, 338 k-points, 6 steps): 19 s on 4 vCPUs (AMD EPYC).", "Our DFT code, r²SCAN relaxation (7 atoms, 722 k-points, 4 steps): 11 s on 16 vCPUs (AMD EPYC).", "Our DFT code, r²SCAN single point with band energies (7 atoms, 392 k-points, bands at 180 k-points): 25 s on 4 vCPUs (AMD EPYC).", "Our DFT code, r²SCAN single point with density of states (7 atoms, 196 k-points, 1,568-point k-mesh for the density of states): 14 s on 4 vCPUs (AMD EPYC).", "Our DFT code, r²SCAN+SOC single point with density of states (7 atoms, 196 k-points, 1,568-point k-mesh for the density of states): 22 s on 16 vCPUs (AMD EPYC).", "Together these used 16 vCPU-minutes."]}}